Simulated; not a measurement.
{"material": "amorphous SiO₂/largely crystalline HfO₂ with an oxide layer of Nb", "family": "dipole layers between amorphous silica and largely crystalline hafnia", "design": {"dopant": "Nb", "codopant": null, "share": 50}, "added_cations_1e14_per_cm2": {"Nb": 7.26}, "method": "Learned potentials made this structure. NEP89 quenched the two films, and PET-MAD relaxed them, and then, with every mass set to 25 u, melted the middle of the stack at 5000 K, held it at 3200 K for 4.5 ps, cooled it to 1400 K in 9 ps and then to 100 K, and relaxed it. r²SCAN at 500 eV (PAW, Γ point, dipole correction) then relaxed it for up to 12 steps, towards 0.12 eV/Å. Atoms tagged 0 stayed where the potentials put them, and those tagged 2 moved as one body. The undoped stacks' and crystalline oxides' values were calculated beforehand in the DFT code, with the same PAW files. A threshold shift is the vacuum step of a blank, which is the same stack with a layer of HfO₂, less this stack's.", "check_against_measurements": "This method missed its check: for six elements, differences between mean shifts were 0.32 V off, where 0.25 was allowed and predicting no change gives 0.44. That supports a large change's direction, and not its size. The other quantities are unchecked. No measured shift was compared for Nb.", "limits": "There is no silicon channel, gate metal or fixed charge, and the layer was put at the interface by hand. The potentials have no explicit long-range electrostatics. PET-MAD's energies favour large dipoles more than r²SCAN's do, so it probably exaggerates differences between layers. The slab's free faces can set its gap. The melt's height is fixed by an assumed volume for each oxide, which the added thickness mostly repeats.", "note": "This is one small glass. Its step scatters from glass to glass by 0.6 to 1.2 V, depending on the layer, so only the mean of many is a prediction. A state's shares are as the DFT code divides it among the atoms, and another division would give other shares.", "zero_of_the_shifts": "The blank only adds HfO₂ to HfO₂, which should shift nothing, yet its vacuum step lies 0.26 ± 0.05 V from that of the stack with no layer, for an unknown cause. So the zero of these shifts is unsure by about that much, and those from the blank were mostly more negative than the measured ones. This layer's mean shift is negative from the blank and positive from the stack with no layer, so the calculation doesn't show which way it moves a threshold.", "threshold_shift_of_all_cells_V": {"mean": -0.194, "standard_error": 0.054, "cells": 128, "mean_from_the_stack_with_no_layer": 0.071}, "r2SCAN": {"vacuum_step_hafnia_less_silica_eV": -2.549, "slab_gap_eV": 0.725, "highest_filled_state_shares": {"Si": 0.06, "O": 0.93, "Hf": 0.0, "Nb": 0.0}, "lowest_empty_state_shares": {"Si": 0.01, "O": 0.33, "Hf": 0.03, "Nb": 0.63}, "threshold_shift_V": 1.041, "largest_force_left_eV_per_angstrom": 0.235, "dopants": {"Nb": {"effective_coordination_number": 4.94, "oxygen_bond_angstrom": 1.938, "share_of_its_oxygens_on_Si": 0.44, "share_of_its_oxygens_on_Hf": 0.41}}, "Si_O_Si_bridges": 39, "oxygens_on_one_Si": 18, "O_O_bonds": 0}, "structure_from_the_learned_potentials": {"cell_angstrom": [10.5, 10.5, 30.0], "elements": "Si O O O O O O Si O Si O O Si O Si Si O O O O O O O Si O Si Si Si O Si O O Si O Si O O O Si Si O O O O O O Si Si O O O O O O Si Si O O O O O Si Si O O O O Si O Si O Si O Hf Hf O Hf Hf Hf O O Hf Hf O O Hf Hf O Hf O O O O O O O Hf O Hf Hf O O O Hf O O O O O O Hf O O Hf O O O Hf O O O Hf O O O Hf O Hf O O O O O O O Hf Hf O Hf Hf O O O O O O Nb O O O O Nb Nb O O O Nb Nb O O Nb O O O Nb Nb O O O O O O", "tags": "0001010101010001011001101010100111000001011010011110001100101100101111101222212122212212112121222111122122112211111112222221122111212121122121111111111111111111111111111111", "positions_angstrom": [[4.192, 7.309, 6.437], [10.113, 2.678, 7.113], [5.676, 0.878, 5.315], [5.949, 3.84, 11.617], [7.445, 2.252, 6.82], [0.077, 8.286, 10.105], [2.158, 2.069, 6.591], [5.331, 0.779, 13.864], [2.629, 6.923, 6.209], [1.44, 2.392, 12.77], [1.363, 6.406, 8.537], [2.433, 7.099, 10.723], [7.486, 5.762, 8.771], [6.693, 7.176, 8.658], [5.198, 10.013, 6.134], [9.211, 0.26, 9.743], [8.448, 8.192, 6.57], [7.658, 5.282, 10.29], [9.179, 5.306, 12.962], [10.499, 6.681, 6.17], [5.989, 3.708, 5.447], [2.146, 2.205, 11.291], [8.463, 9.522, 13.501], [3.377, 1.341, 7.387], [2.496, 8.717, 15.233], [1.363, 6.176, 6.91], [1.987, 2.685, 15.858], [5.959, 2.256, 6.197], [7.535, 2.726, 17.155], [1.162, 3.162, 7.273], [6.44, 9.789, 7.155], [6.671, 6.11, 12.642], [0.919, 6.977, 10.001], [9.508, 9.472, 15.894], [8.837, 1.728, 7.417], [5.156, 6.067, 6.077], [8.263, 9.516, 8.973], [6.666, 4.734, 7.817], [5.213, 7.354, 9.275], [0.111, 5.033, 12.278], [4.788, 8.552, 5.531], [4.791, 2.198, 13.318], [5.162, 6.016, 10.29], [4.737, 2.256, 7.297], [8.635, 0.262, 11.247], [1.644, 3.34, 8.828], [6.424, 5.077, 6.223], [7.943, 0.29, 12.673], [6.31, 0.142, 12.731], [0.857, 3.555, 16.722], [4.264, 4.66, 13.369], [8.926, 6.031, 8.088], [8.643, 1.626, 9.025], [3.774, 10.405, 6.803], [5.487, 3.606, 13.138], [6.341, 5.363, 11.22], [4.245, 7.67, 8.034], [7.83, 5.786, 5.722], [4.734, 8.465, 10.405], [1.404, 4.589, 6.586], [2.675, 9.497, 11.851], [9.498, 8.758, 14.437], [8.938, 6.659, 6.577], [8.978, 0.225, 6.805], [1.143, 0.862, 13.27], [2.813, 1.052, 8.884], [0.292, 5.651, 10.828], [1.658, 1.855, 9.731], [0.341, 0.831, 9.792], [3.452, 8.147, 11.341], [6.321, 1.173, 15.16], [8.029, 9.513, 7.363], [9.368, 1.51, 15.87], [9.503, 1.502, 24.259], [4.255, 9.336, 23.158], [0.756, 7.897, 24.682], [6.004, 1.501, 24.259], [0.823, 2.942, 19.336], [9.503, 6.752, 24.257], [0.739, 6.824, 20.801], [2.505, 8.219, 22.865], [7.752, 9.339, 23.161], [2.504, 6.749, 24.254], [4.34, 4.448, 20.758], [0.75, 5.456, 24.624], [0.754, 4.085, 23.156], [9.499, 5.586, 20.463], [7.749, 5.458, 24.631], [2.585, 0.611, 20.629], [0.617, 9.544, 21.021], [7.755, 2.651, 24.685], [9.531, 3.976, 18.84], [6.004, 2.971, 22.869], [4.33, 9.656, 21.076], [7.755, 7.9, 24.685], [4.253, 7.897, 24.683], [7.752, 4.088, 23.159], [10.235, 1.167, 18.492], [7.547, 8.392, 19.275], [5.933, 0.662, 20.571], [7.91, 1.652, 20.172], [2.504, 2.969, 22.864], [4.252, 2.648, 24.683], [4.165, 8.423, 19.463], [7.749, 0.209, 24.633], [9.492, 0.25, 22.674], [3.263, 6.191, 15.503], [0.48, 8.812, 13.762], [0.756, 2.647, 24.683], [2.499, 0.245, 22.673], [2.491, 5.722, 20.544], [5.921, 9.732, 19.108], [4.358, 7.887, 17.24], [3.944, 3.345, 18.454], [2.486, 9.588, 19.33], [7.72, 4.31, 20.985], [5.803, 7.162, 19.258], [0.754, 9.335, 23.157], [9.502, 8.223, 22.87], [5.999, 0.248, 22.673], [0.75, 0.206, 24.626], [4.254, 4.086, 23.156], [2.5, 5.494, 22.672], [2.415, 7.149, 18.745], [6.918, 4.953, 18.749], [6.004, 6.749, 24.258], [5.998, 5.498, 22.671], [6.018, 5.644, 20.586], [2.51, 1.886, 18.954], [4.017, 6.984, 20.861], [4.254, 0.206, 24.629], [0.874, 6.467, 16.339], [6.005, 8.222, 22.87], [4.244, 1.626, 20.92], [9.491, 5.498, 22.672], [10.097, 5.132, 17.042], [9.505, 0.322, 20.526], [9.503, 2.973, 22.87], [2.504, 1.5, 24.256], [0.729, 8.296, 19.386], [4.253, 5.455, 24.628], [4.693, 5.093, 17.75], [9.404, 9.296, 19.058], [0.68, 4.273, 20.973], [7.412, 7.528, 17.45], [6.739, 3.826, 14.179], [3.097, 6.02, 13.719], [3.824, 7.516, 12.85], [2.045, 2.981, 14.226], [8.735, 4.606, 15.622], [1.507, 1.079, 16.053], [7.85, 2.347, 15.225], [5.78, 6.56, 17.19], [1.335, 5.662, 13.237], [8.825, 7.287, 14.658], [9.964, 6.496, 18.637], [2.16, 9.817, 13.613], [7.811, 5.772, 14.201], [0.248, 3.416, 12.417], [2.258, 4.417, 18.99], [7.491, 3.182, 18.936], [6.297, 6.188, 15.426], [3.948, 10.482, 14.098], [7.74, 9.718, 21.024], [2.338, 7.597, 16.683], [0.045, 0.226, 16.878], [3.414, 2.895, 16.565], [1.066, 9.036, 17.369], [8.289, 1.684, 13.464], [5.726, 2.418, 19.062], [0.69, 1.606, 20.821], [7.929, 6.91, 20.606]]}, "structure_after_r2SCAN": {"cell_angstrom": [10.5, 10.5, 30.0], "elements": "Si O O O O O O Si O Si O O Si O Si Si O O O O O O O Si O Si Si Si O Si O O Si O Si O O O Si Si O O O O O O Si Si O O O O O O Si Si O O O O O Si Si O O O O Si O Si O Si O Hf Hf O Hf Hf Hf O O Hf Hf O O Hf Hf O Hf O O O O O O O Hf O Hf Hf O O O Hf O O O O O O Hf O O Hf O O O Hf O O O Hf O O O Hf O Hf O O O O O O O Hf Hf O Hf Hf O O O O O O Nb O O O O Nb Nb O O O Nb Nb O O Nb O O O Nb Nb O O O O O O", "tags": "0001010101010001011001101010100111000001011010011110001100101100101111101222212122212212112121222111122122112211111112222221122111212121122121111111111111111111111111111111", "positions_angstrom": [[4.192, 7.309, 6.437], [10.113, 2.678, 7.113], [5.676, 0.878, 5.315], [5.717, 3.727, 11.376], [7.445, 2.252, 6.82], [0.118, 8.316, 10.14], [2.158, 2.069, 6.591], [5.036, 0.656, 13.694], [2.629, 6.923, 6.209], [1.322, 2.346, 12.663], [1.363, 6.406, 8.537], [2.421, 7.024, 10.733], [7.486, 5.762, 8.771], [6.693, 7.176, 8.658], [5.198, 10.013, 6.134], [9.195, 0.242, 9.738], [8.448, 8.192, 6.57], [7.592, 5.205, 10.267], [9.108, 5.299, 12.86], [10.499, 6.681, 6.17], [5.989, 3.708, 5.447], [2.124, 2.228, 11.243], [8.055, 9.141, 13.303], [3.377, 1.341, 7.387], [2.345, 8.049, 14.609], [1.363, 6.176, 6.91], [1.816, 2.448, 15.736], [5.959, 2.256, 6.197], [7.374, 2.382, 16.876], [1.162, 3.162, 7.273], [6.44, 9.789, 7.155], [6.524, 5.956, 12.519], [0.906, 6.991, 9.99], [8.891, 9.452, 15.812], [8.837, 1.728, 7.417], [5.156, 6.067, 6.077], [8.263, 9.516, 8.973], [6.666, 4.734, 7.817], [5.213, 7.354, 9.275], [0.074, 5.021, 12.205], [4.788, 8.552, 5.531], [4.525, 2.03, 13.014], [5.077, 5.974, 10.182], [4.737, 2.256, 7.297], [8.518, 0.142, 11.209], [1.644, 3.34, 8.828], [6.424, 5.077, 6.223], [7.652, -0.006, 12.526], [6.008, -0.062, 12.594], [0.577, 3.242, 16.55], [4.057, 4.555, 13.187], [8.926, 6.031, 8.088], [8.643, 1.626, 9.025], [3.774, 10.405, 6.803], [5.196, 3.457, 12.868], [6.203, 5.235, 11.075], [4.245, 7.67, 8.034], [7.83, 5.786, 5.722], [4.725, 8.455, 10.399], [1.404, 4.589, 6.586], [2.603, 9.298, 11.942], [9.089, 8.63, 14.415], [8.938, 6.659, 6.577], [8.978, 0.225, 6.805], [0.946, 0.8, 13.02], [2.813, 1.052, 8.884], [0.238, 5.658, 10.769], [1.638, 1.849, 9.702], [0.319, 0.819, 9.811], [3.482, 8.023, 11.35], [5.999, 1.13, 14.957], [8.029, 9.513, 7.363], [9.304, 1.514, 15.502], [9.012, 1.404, 23.81], [3.764, 9.237, 22.71], [0.265, 7.798, 24.234], [5.513, 1.402, 23.811], [0.35, 2.798, 18.979], [9.012, 6.653, 23.809], [0.262, 6.737, 20.381], [2.014, 8.121, 22.417], [7.262, 9.24, 22.713], [2.013, 6.65, 23.806], [3.782, 4.222, 20.516], [0.26, 5.358, 24.176], [0.263, 3.987, 22.708], [9.054, 5.52, 20.016], [7.258, 5.36, 24.183], [2.057, 0.4, 20.163], [0.213, 9.429, 20.562], [7.264, 2.552, 24.237], [9.161, 3.871, 18.442], [5.513, 2.873, 22.421], [3.833, 9.591, 20.645], [7.264, 7.801, 24.237], [3.762, 7.798, 24.235], [7.261, 3.99, 22.711], [9.81, 1.005, 18.136], [7.115, 8.338, 18.852], [5.535, 0.586, 20.111], [7.55, 1.575, 19.817], [2.013, 2.87, 22.416], [3.761, 2.549, 24.235], [3.748, 8.278, 19.093], [7.258, 0.111, 24.185], [9.001, 0.151, 22.226], [3.412, 5.896, 15.491], [0.109, 8.97, 13.947], [0.265, 2.549, 24.234], [2.008, 0.146, 22.224], [2.002, 5.6, 20.132], [5.463, 9.678, 18.691], [3.956, 7.764, 17.001], [3.506, 3.034, 18.491], [2.03, 9.402, 18.848], [7.212, 4.227, 20.482], [5.448, 7.114, 18.966], [0.263, 9.237, 22.709], [9.012, 8.125, 22.422], [5.508, 0.15, 22.225], [0.26, 0.108, 24.178], [3.763, 3.988, 22.708], [2.01, 5.396, 22.224], [2.0, 6.94, 18.421], [6.682, 4.908, 18.117], [5.513, 6.65, 23.81], [5.507, 5.399, 22.223], [5.409, 5.436, 20.045], [1.931, 1.658, 18.54], [3.617, 6.791, 20.465], [3.763, 0.107, 24.181], [0.822, 6.012, 15.967], [5.514, 8.123, 22.422], [3.744, 1.55, 20.181], [9.0, 5.4, 22.224], [9.875, 4.901, 16.666], [9.078, 0.196, 20.099], [9.012, 2.874, 22.422], [2.013, 1.401, 23.808], [0.29, 8.137, 18.903], [3.762, 5.356, 24.18], [4.334, 5.002, 18.136], [9.002, 9.145, 18.644], [0.199, 4.182, 20.58], [6.781, 7.55, 17.004], [6.531, 3.614, 13.85], [3.048, 6.036, 13.688], [4.052, 7.297, 12.711], [1.912, 2.833, 14.139], [8.503, 4.272, 15.294], [1.369, 0.81, 15.779], [7.552, 2.259, 14.937], [5.38, 6.303, 16.93], [1.287, 5.62, 13.184], [8.628, 7.08, 14.729], [9.632, 6.352, 18.132], [1.893, 9.764, 13.567], [7.644, 5.607, 14.013], [0.147, 3.397, 12.329], [1.808, 4.215, 18.688], [7.192, 3.126, 18.56], [6.122, 5.746, 15.312], [3.66, 10.41, 14.136], [7.26, 9.634, 20.573], [2.06, 7.357, 16.379], [-0.345, 0.204, 16.464], [3.198, 2.731, 16.503], [0.754, 8.704, 16.802], [8.035, 1.356, 13.358], [5.465, 2.385, 18.728], [0.207, 1.477, 20.477], [7.616, 6.871, 20.116]]}, "run_times": ["melt and quench of 2 cells with the learned potential PET-MAD, 64 runs (172 atoms): 2,460 to 5,323 s each on 4 vCPUs (AMD EPYC, Intel Xeon).", "r²SCAN relaxation, 128 runs (172 atoms): 103 to 619 s each on 16 vCPUs (AMD EPYC, Intel Xeon).", "HSE06 single point, 4 runs (172 atoms): 422 to 573 s each on 16 vCPUs (AMD EPYC)."]}